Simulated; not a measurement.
{"formula": "La8CoGa2", "space_group": "C2/m", "property": "relaxed structure and formation energy", "method": {"name": "r²SCAN", "program": "dft", "known_error": "On magnetic metals in our tests, it missed measured formation enthalpies by 0.08 eV per atom and volumes by 2% on average. Its competing phases and elements may have used any of our builds. Put on one zero, their energies agreed within 0.13 meV per atom in nine of ten, but about one magnetic run in fifty ended in another state."}, "notes": ["A learned potential took the relaxation's first steps, and DFT finished it. No distortion of lower symmetry was looked for, except any that an order of spins or orbitals brings, so the crystal may be unstable against one.", "The hull is built from a list of measured and predicted phases of these elements, in the same method. Most of those were relaxed by a learned potential and then loosely by DFT, which in a few left the potential's cell as it was.", "In our tests the cohesive energies of 22 transition metals missed by 0.4 eV per atom on average, and a compound carries its elements' errors in proportion.", "The states at the Fermi level are averaged over about 0.1 eV.", "A label such as La1 counts that element's sites, in the structure's order.", "The formation energy is relative to double hcp La, ferromagnetic fcc Co (lower in r²SCAN than its usual form) and α-Ga.", "Our list of phases has no other structure of this formula, so none was compared.", "r²SCAN puts the magnetic metals Cr, Fe and Co too low in energy beside many of their compounds, so one that has been made can seem unstable, most of all where that element is among its competing phases. In our tests, the formation energies of CoSb, Co₂P, Zr₂Co, HfCo₂, FeGe, FeSi and Cr₃Si lay about 0.1 to 0.2 eV per atom above measured ones, but those of Pt's alloys with Cr or Fe (CrPt₃, FePt, FePt₃ and Fe₃Pt) lay about as far below.", "r²SCAN can give a metal moments that are too large, or that the real one lacks, and can choose the wrong order."], "values": {"formation_energy_eV_per_atom": -0.258, "energy_above_hull_meV_per_atom": 37, "cohesive_energy_eV_per_atom": 4.06, "band_gap_eV": 0.0, "states_at_fermi_level_per_eV_per_atom": 0.8, "unenhanced_sommerfeld_coefficient_mJ_per_K2_per_mol_of_atoms": 1.88, "density_g_per_cm3": 6.62, "volume_Å3_per_atom": 29.87, "magnetic_order": "ferromagnetic", "kind_of_order_is_decided_in_this_method": true, "net_moment_μB_per_formula_unit": 1.06, "dimensions_of_bonding": 3, "is_polar": false, "nearest_neighbours_Å": {"La–Co": 2.98, "La–Ga": 3.18}, "neighbours": {"La1": "1 Co at 3.04 Å, 2 Ga at 3.37 Å and 8 La at 3.40 to 3.86 Å", "La2": "1 Co at 3.10 Å, 3 Ga (2 at 3.18 and 1 at 3.32 Å) and 7 La at 3.37 to 3.86 Å", "La3": "4 Ga (1 at 3.20, 2 at 3.33 and 1 at 3.81 Å) and 8 La at 3.37 to 3.85 Å", "La4": "2 Co at 2.98 Å, 8 La at 3.05 to 4.07 Å and 1 Ga at 3.33 Å", "Co": "8 La (4 at 2.98, 2 at 3.04 and 2 at 3.10 Å) [cube]", "Ga": "10 La (9 at 3.18 to 3.37 and 1 at 3.81 Å)"}, "lowest_mixture_of_other_formulas": [{"formula": "La8CoGa3", "space_group": "P6_3mc", "share_of_atoms": 0.436, "formation_energy_eV_per_atom": -0.391, "structure_is_by_analogy": true}, {"formula": "La3Ga", "space_group": "P2_1/c", "share_of_atoms": 0.291, "formation_energy_eV_per_atom": -0.38, "structure_is_from": "our own calculations"}, {"formula": "La4Co", "space_group": "I4_1/amd", "share_of_atoms": 0.273, "formation_energy_eV_per_atom": -0.05, "structure_is_from": "Alexandria"}], "energy_above_that_mixture_meV_per_atom": 37}, "structure": {"cell": {"a": 19.364, "b": 5.13, "c": 6.9, "beta": 106.5}, "sites": [["La", "4i", 0.0889, 0, 0.4405], ["La", "4i", 0.1564, 0, 0.9655], ["La", "4i", 0.2875, 0, 0.7108], ["La", "4i", 0.483, 0, 0.2024], ["Co", "2a", 0, 0, 0], ["Ga", "4i", 0.3213, 0, 0.2828]], "relaxed_in": "r²SCAN", "before_relaxation": {"source": "a calculated one from the Alexandria database", "space_group": "C2/m", "cell": {"a": 18.752, "b": 5.375, "c": 6.809, "beta": 110.41}, "sites": [["La", "4i", 0.0881, 0, 0.4029], ["La", "4i", 0.1526, 0, 0.9369], ["La", "4i", 0.2861, 0, 0.7316], ["La", "4i", 0.4903, 0, 0.2094], ["Co", "2a", 0, 0, 0], ["Ga", "4i", 0.3261, 0, 0.3056]]}}, "run_times": {"relaxation_and_ground_state": ["The learned potential PET-OMat, first guess at the structure, which DFT may not use (11 atoms): 10 s on 4 vCPUs (AMD EPYC).", "r²SCAN single point, 2 runs (11 atoms): 20 s (120 k-points, light settings) and 25 s (36 k-points, spin-polarised) on 4 vCPUs (AMD EPYC).", "r²SCAN single point, 20 runs (spin-polarised): from 15 s (11 atoms, 120 k-points, light settings) to 98 s (22 atoms, 144 k-points) on 16 vCPUs (AMD EPYC), summing to 13 min.", "r²SCAN relaxation, 5 runs (spin-polarised): from 38 s (11 atoms, 120 k-points, 3 steps) to 2.6 min (22 atoms, 72 k-points, 6 steps) on 16 vCPUs (AMD EPYC), summing to 8.6 min.", "r²SCAN single point with band energies (11 atoms, 288 k-points, bands at 225 k-points, spin-polarised): 92 s on 16 vCPUs (AMD EPYC).", "Together these used 6.1 vCPU-hours."]}}